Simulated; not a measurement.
{"formula": "CoNiAs", "space_group": "Amm2", "property": "electron–phonon coupling and superconductivity", "method": {"name": "An attempt at harmonic phonons and their coupling to the electrons by linear response in r²SCAN, without spin–orbit coupling, and then at the isotropic Eliashberg equations, with an assumed μ* of 0.13, the conventional value (arXiv:cond-mat/9604124), which we take at the phonons' root mean square energy", "program": "dft", "known_error": "In our tests on 39 superconductors it gave 0.3 to 5.5 times the measured transition temperature, and typically 1.3 times, on 20 its λ was typically 1.5 times the value inferred from experiment, and a few metals that hardly superconduct, or don't, got transitions of up to 12 K."}, "notes": ["In our test, V and two compounds of Ni got three to five times their measured transitions, and other crystals that are rich in V, Cr or Ni may too.", "The remaining notes are on the crystal's structure and ground state.", "r²SCAN puts the magnetic metals Cr, Fe and Co too low in energy beside many of their compounds, so one that has been made can seem unstable, most of all where that element is among its competing phases.", "r²SCAN can give a metal moments that are too large, or that the real one lacks, and can choose the wrong order."], "caution": "Some of these results are doubtful; see the notes after them.", "values": {"electron_phonon_coupling_lambda": null, "superconducting_temperature_K": null}, "structure": {"cell": {"a": 3.513, "b": 10.289, "c": 6.078}, "sites": [["Co", "2a", 0, 0, 0], ["Co", "4d", 0, 0.208, 0.4221], ["Ni", "2b", 0.5, 0, 0.3503], ["Ni", "4e", 0.5, 0.126, 0.7366], ["As", "2a", 0, 0, 0.6028], ["As", "4e", 0.5, 0.1673, 0.1098]], "relaxed_in": "r²SCAN", "starting_structure": "a calculated one from the Materials Project"}, "ground_state": {"method": "r²SCAN", "program": "dft", "energy_above_hull_meV_per_atom": 112, "magnetic_order": "antiferromagnetic"}, "notes_on_the_results": {"notes": ["No value is given. The ground state has moments, which a run in PBEsol didn't keep, and this calculation is of the crystal without them.", "The run's numbers follow all the same. They may be far off.", "The DFT code relaxed the crystal again in r²SCAN, where its volume is 2.8% smaller, its cell's proportions change by 5%, its atoms move by up to 0.13 Å and its space group becomes P-62m. Linear response gave its harmonic phonons and their coupling to the electrons, on a mesh that stands for a supercell 12 Å wide. The electrons' smearing of 0.4 eV, with which the phonons were calculated, can hide a weak charge-density wave. For the sums over the Fermi surface, the phonons and their coupling were interpolated onto a much denser mesh.", "Coupling: λ = 0.60, with 0.56 states per eV per atom at r²SCAN's Fermi level. The phonons that couple have a logarithmic mean of 9.2 meV and a root mean square of 13.1 meV, so λ⟨ω²⟩ = 103 meV². That product goes inversely as the mass of the atoms that move, so it weighs light atoms most, and compares the strength of scattering only between crystals of like masses. The highest phonon is 43.1 meV.", "Phonons under 7.1 meV give half of λ. By wavevector, the 43% of the zone that couples most strongly gives half. The three lowest of the 27 branches give 61%. By the atoms that move, Co gives 0.36, Ni gives 0.10 and As gives 0.14.", "Transition: the isotropic Eliashberg equations give 1.5 K with an assumed repulsion of μ* = 0.13 at the phonons' root mean square energy, 2.2 K with 0.10 and 0.95 K with 0.16. McMillan's formula gives 1.7 K, and Allen and Dynes's 1.7 K.", "The anisotropic equations, which let the gap vary over the Fermi surface as it can in a clean crystal, and follow the density of states away from the Fermi level, give 1.8 K. At a quarter of that temperature, the middle 90% of the states at the Fermi level have gaps of 0.11 to 0.38 meV, a spread of 115% of their mean.", "The coupling makes the electrons 1 + λ = 1.60 times as heavy, and with that their heat capacity over the temperature is γ = 6.30 mJ/(mol K²) per formula unit. The bands alone give a plasma energy of E = 2.6 eV and a Fermi speed of v = 0.23 × 10⁶ m/s, in the mean over directions. Without defects, the London penetration depth is then ħc√(1 + λ)/E = 97 nm. Mitrović's fit gives a superconducting gap of Δ = 0.229 meV for the isotropic transition, and so a coherence length of ħv/(πΔ(1 + λ)) = 133 nm.", "With an eighth of the points on the mesh for the Fermi surface, λ comes out within 1%, and the transition within 0.1 K. The full mesh's density of states is within 3% of the converged one. The phonons' own mesh wasn't refined.", "The remaining notes are on the crystal's structure and ground state.", "The crystal's relaxation began in space group P-62m with 9 atoms in the primitive cell, and didn't keep that symmetry.", "Another structure of this formula, one from OQMD in space group P4/nmm, lies 40 meV per atom below the crystal."]}, "run_times": {"this_property": ["r²SCAN single point (9 atoms, 96 k-points): 14 s on 4 vCPUs (Intel Xeon).", "r²SCAN relaxation, 2 runs (9 atoms): 11 s (336 k-points, 6 steps) and 33 s (960 k-points, 3 steps) on 16 vCPUs (Intel Xeon).", "r²SCAN DFPT electron–phonon coupling with its ground state, Boltzmann resistivity and Eliashberg equations (9 atoms, 432 k-points, 16-point q-mesh, 5,488-point fine k- and q-mesh): 9.0 min on 60 vCPUs (Intel Xeon).", "Together these used 9.2 vCPU-hours."]}}